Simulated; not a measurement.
{"formula": "GdOs2CP", "space_group": "Cmcm", "property": "phonon spectrum", "method": {"name": "harmonic phonons by finite displacements in r²SCAN", "program": "The DFT code for the forces and phonopy 4.13 for the interpolation, with our own scripts for the force constants and sums", "known_error": "In our tests on crystals that r²SCAN makes magnetic metals, the highest optical frequency at Γ, without any longitudinal shift, was typically 4% from the measured one and at worst 19% (12 crystals), but it gave a stable ferromagnet (hcp Co) a large imaginary mode in two programs."}, "notes": ["The force constants are from frozen waves at 14 distinct wavevectors, on a superlattice that is at least 14 Å across. The softest waves were calculated again with more k-points.", "The electrons are smeared by 0.15 eV, which weakens any anomaly that comes from the Fermi surface.", "The sums over the modes are given whether or not the crystal survives to each temperature, and leave out anharmonicity, thermal expansion, the electrons' part and the spins' part.", "The k-points can move a metal's low modes far: in our tests a denser mesh raised one by half in one metal, and made a large imaginary one real in another.", "An instability that the Fermi surface causes between the calculated wavevectors could be missed, as could a weak one to a uniform strain.", "The Debye temperature is that of a Debye spectrum with the same mean frequency, and can lie far from the usual one, which rests on the sound waves.", "The dispersion's lines are in the reciprocal axes of the conventional cell, and run from Γ up to the wave that doubles the primitive cell. A point with * is interpolated, which is least sure for the lowest branches, and can make a real mode imaginary.", "Wavevectors q are in the reciprocal axes of the conventional cell. After ≡ comes the shortest equivalent one.", "The values leave out spin–orbit coupling.", "The remaining notes are on the crystal's structure and ground state.", "r²SCAN can choose the wrong magnetic order in a metal."], "values": {"has_imaginary_modes": false, "highest_frequency_cm-1": 972, "optical_frequencies_at_gamma_cm-1": [52, 81, 82, 112, 112, 116, 117, 132, 132, 139, 147, 150, 171, 220, 226, 287, 298, 327, 335, 336, 391, 424, 431, 461, 470, 943, 966], "frequencies_at_zone_boundary_cm-1": {"q = (1, 0, 0) ≡ (0, 1, 0)": [19, 58, 61, 63, 90, 102, 109, 112, 112, 134, 140, 144, 146, 155, 165, 168, 199, 206, 277, 328, 328, 336, 342, 381, 428, 433, 466, 486, 956, 972], "q = (0, 0, 1/2)": [45, 45, 48, 48, 108, 108, 111, 111, 118, 118, 127, 127, 142, 142, 148, 148, 221, 221, 288, 288, 332, 332, 360, 360, 427, 427, 468, 468, 953, 953], "q = (1/2, 1/2, 0)": [46, 50, 88, 91, 104, 107, 111, 115, 120, 127, 132, 132, 142, 152, 175, 177, 211, 212, 284, 298, 346, 349, 351, 351, 415, 450, 461, 488, 950, 966], "q = (1, 0, 1/2) ≡ (0, 1, 1/2)": [62, 62, 92, 92, 102, 102, 107, 107, 127, 127, 145, 145, 149, 149, 155, 155, 202, 202, 301, 301, 332, 332, 354, 354, 431, 431, 479, 479, 964, 964], "q = (1/2, 1/2, 1/2)": [82, 82, 92, 92, 99, 99, 112, 112, 124, 124, 132, 132, 156, 156, 165, 165, 210, 210, 290, 290, 339, 339, 353, 353, 433, 433, 475, 475, 957, 957]}, "dispersion_cm-1": {"(ζ, 0, 0)": {"ζ = 0": [0, 0, 0, 52, 81, 82, 112, 112, 116, 117, 132, 133, 139, 147, 150, 171, 220, 226, 287, 298, 327, 335, 337, 391, 424, 431, 461, 470, 943, 966], "ζ = 1/2": [41, 50, 91, 94, 105, 106, 110, 113, 116, 124, 129, 143, 145, 146, 175, 175, 211, 212, 283, 298, 345, 347, 351, 352, 419, 452, 461, 487, 950, 966], "ζ = 1": [19, 58, 61, 63, 90, 102, 109, 112, 112, 134, 140, 144, 146, 155, 165, 168, 199, 206, 277, 328, 328, 336, 342, 381, 428, 433, 466, 486, 956, 972]}, "(0, ζ, 0)": {"ζ = 0": [0, 0, 0, 52, 81, 82, 112, 112, 116, 117, 132, 133, 139, 147, 150, 171, 220, 226, 287, 298, 327, 335, 337, 391, 424, 431, 461, 470, 943, 966], "ζ = 1/2": [25, 36, 57, 63, 81, 105, 109, 110, 112, 119, 130, 132, 140, 149, 162, 171, 212, 218, 280, 318, 327, 335, 339, 387, 427, 436, 467, 474, 950, 970], "ζ = 1": [19, 58, 61, 63, 90, 102, 109, 112, 112, 134, 140, 144, 146, 155, 165, 168, 199, 206, 277, 328, 328, 336, 342, 381, 428, 433, 466, 486, 956, 972]}, "(0, 0, ζ)": {"ζ = 0": [0, 0, 0, 52, 81, 82, 112, 112, 116, 117, 132, 133, 139, 147, 150, 171, 220, 226, 287, 298, 327, 335, 337, 391, 424, 431, 461, 470, 943, 966], "ζ = 1/4*": [23, 26, 52, 62, 70, 96, 111, 114, 115, 122, 128, 134, 136, 145, 149, 163, 220, 225, 286, 294, 329, 334, 343, 381, 425, 430, 463, 470, 946, 962], "ζ = 1/2": [45, 45, 48, 48, 108, 108, 111, 111, 118, 118, 127, 127, 142, 142, 148, 148, 221, 221, 288, 288, 332, 332, 360, 360, 427, 427, 468, 468, 953, 953]}}, "density_of_states": {"bin_width_cm-1": 50, "percent_of_modes": [2, 14, 29, 9, 7, 5, 10, 4, 7, 7, 0, 0, 0, 0, 0, 0, 0, 0, 1, 6]}, "mean_frequency_cm-1": 265, "mean_frequency_by_element_cm-1": {"Gd": 118, "Os": 139, "C": 609, "P": 320}, "debye_temperature_of_the_mean_frequency_K": 508, "widest_gap_cm-1": 455, "branch_groups": [{"branches": 16, "range_cm-1": [0, 178], "kinetic_energy_percent": {"Os": 61, "Gd": 37}}, {"branches": 2, "range_cm-1": [199, 226], "kinetic_energy_percent": {"Os": 95}}, {"branches": 6, "range_cm-1": [277, 391], "kinetic_energy_percent": {"P": 94}}, {"branches": 4, "range_cm-1": [415, 488], "kinetic_energy_percent": {"C": 97}}, {"branches": 2, "range_cm-1": [943, 972], "kinetic_energy_percent": {"C": 97}}], "zero_point_energy_meV_per_atom": 49.3, "vibrational_free_energy_meV_per_atom": {"50 K": 49, "100 K": 46, "200 K": 30, "298 K": 5, "600 K": -112, "1000 K": -323}, "vibrational_entropy_J_per_K_mol_atoms": {"50 K": 3.1, "100 K": 9.6, "200 K": 20.5, "298 K": 28.5, "600 K": 44.3, "1000 K": 56.6}, "isochoric_heat_capacity_J_per_K_mol_atoms": {"50 K": 6.2, "100 K": 12.6, "200 K": 18.6, "298 K": 21.2, "600 K": 23.7, "1000 K": 24.5}, "isochoric_specific_heat_at_298_K_J_per_g_K": 0.182, "mean_on_site_force_constant_N_per_m": {"Gd": 139, "Os": 290, "C": 306, "P": 193}, "rms_displacement_along_one_axis_at_298_K_Å": {"Gd": 0.066, "Os": 0.066, "C": 0.071, "P": 0.064}, "rms_displacement_along_one_axis_at_0_K_Å": {"Gd": 0.031, "Os": 0.029, "C": 0.053, "P": 0.043}, "rms_displacement_by_axis_at_298_K_Å": {"Gd": {"a": 0.066, "b": 0.067, "c": 0.066}, "Os": {"a": 0.071, "b": 0.056, "c": 0.072}, "C": {"a": 0.077, "b": 0.062, "c": 0.074}, "P": {"a": 0.064, "b": 0.065, "c": 0.063}}}, "structure": {"cell": {"a": 3.844, "b": 11.034, "c": 7.037}, "sites": [["Gd", "4c", 0, 0.4552, 0.25], ["Os", "8f", 0, 0.1667, 0.0532], ["C", "4a", 0, 0, 0], ["P", "4c", 0, 0.7303, 0.25]], "relaxed_in": "r²SCAN", "starting_structure": "a calculated one from the Open Quantum Materials Database"}, "ground_state": {"method": "r²SCAN", "program": "dft", "energy_above_hull_meV_per_atom": 152, "magnetic_order": "antiferromagnetic"}, "notes_on_the_results": {"notes": ["The zone's boundary is listed only where a wave doubles the cell. The softest mode there has 89% of its kinetic energy on Os, and moves the atoms mostly along c. Os moves furthest.", "The forces are those of its calculated antiferromagnetic order at 0 K."]}, "run_times": {"this_property": ["r²SCAN single point, 107 runs (spin-polarised): from 68 s (10 atoms, 768 k-points) to 19 min (20 atoms, 384 k-points) on 16 vCPUs (Intel Xeon), summing to 14 h.", "phonopy, phonon spectrum and thermal properties from given force constants (10 atoms): 1 s on 4 vCPUs (AMD EPYC).", "phonopy, phonon density of states from given force constants (10 atoms): 1 s on 4 vCPUs (AMD EPYC).", "phonopy, phonon dispersion from given force constants (10 atoms): 1 s on 4 vCPUs (AMD EPYC).", "Together these used 217 vCPU-hours."]}}